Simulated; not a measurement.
{"formula": "CuSnOS", "space_group": "P4/nmm", "property": "phonon spectrum", "method": {"name": "harmonic phonons by finite displacements in r²SCAN+rVV10", "program": "Our DFT code for the forces and phonopy 4.13 for the interpolation, with our own scripts for the force constants and sums", "known_error": "In our tests of r²SCAN, 11 of 136 crystals with a measured structure had an imaginary mode, and in 7 crystals whose lowest mode was at 20i to 73i cm⁻¹, VASP's lay within 9 cm⁻¹ of it."}, "notes": ["The force constants are from frozen waves at 6 distinct wavevectors, on a superlattice that is at least 7 Å across.", "The electrons are smeared by 0.15 eV, which weakens any anomaly that comes from the Fermi surface.", "The zone's boundary is listed only where a wave doubles the cell.", "In a metal an imaginary mode can depend on the functional: in our test on a compound without moments, one of about 70i cm⁻¹ in r²SCAN was a real 75 in PBEsol.", "The k-points can move a metal's low modes far: in our tests a denser mesh raised one by half in one metal, and made a large imaginary one real in another.", "The dispersion's lines are in the reciprocal axes of the conventional cell, and run from Γ up to the wave that doubles the primitive cell. A point with * is interpolated, which is least sure for the lowest branches, and can make a real mode imaginary. On a superlattice under 10 Å across, a low mode with * can be off by half or more, as one was in our test of HfVGe. A mode with * that lies below the lowest calculated one may be the interpolation's own error.", "A negative frequency is an imaginary one.", "The values leave out spin–orbit coupling."], "caution": "Some of these results are doubtful; see the notes after them.", "structure": {"origin_choice": 2, "cell": {"a": 3.526, "c": 12.693}, "sites": [["Cu", "2c", 0.25, 0.25, 0.4201], ["Sn", "2c", 0.25, 0.25, 0.902], ["O", "2a", 0.75, 0.25, 0], ["S", "2c", 0.25, 0.25, 0.6015]], "relaxed_in": "r²SCAN+rVV10", "starting_structure": "a calculated one from the Open Quantum Materials Database"}, "values": {"has_imaginary_modes": true, "most_imaginary_frequency_cm-1": -106, "most_imaginary_at": "R", "highest_frequency_cm-1": 652, "optical_frequencies_at_gamma_cm-1": [-16, -16, 38, 46, 46, 111, 111, 122, 122, 127, 164, 164, 241, 261, 275, 317, 344, 344, 543, 604, 604], "frequencies_at_zone_boundary_cm-1": {"R": [-106, -106, 65, 65, 87, 87, 99, 99, 102, 102, 122, 122, 149, 149, 208, 208, 265, 265, 382, 382, 510, 510, 539, 539], "X": [-106, -106, 64, 64, 87, 87, 100, 100, 102, 102, 122, 122, 149, 149, 208, 208, 265, 265, 382, 382, 510, 510, 540, 540], "Z": [-13, -13, -11, -11, 26, 29, 46, 46, 111, 111, 122, 122, 126, 164, 164, 241, 260, 276, 317, 344, 344, 543, 604, 604], "A": [12, 12, 81, 81, 82, 82, 86, 86, 155, 155, 159, 159, 209, 209, 210, 210, 214, 214, 255, 255, 275, 275, 651, 651], "M": [17, 17, 80, 80, 82, 82, 86, 86, 155, 155, 159, 159, 209, 209, 210, 210, 214, 214, 255, 255, 275, 275, 652, 652]}, "dispersion_cm-1": {"(ζ, 0, 0)": {"ζ = 0": [-16, -16, 0, 0, 0, 38, 46, 46, 111, 111, 122, 122, 127, 164, 164, 241, 261, 275, 317, 344, 344, 543, 604, 604], "ζ = 1/8*": [-36, -30, 39, 42, 43, 48, 51, 64, 101, 117, 121, 126, 143, 150, 163, 236, 261, 273, 315, 360, 368, 529, 598, 602], "ζ = 1/4*": [-71, -49, 45, 63, 70, 79, 85, 87, 96, 111, 117, 120, 134, 159, 176, 223, 262, 269, 320, 403, 424, 490, 582, 593], "ζ = 3/8*": [-103, -68, -23, 84, 86, 88, 89, 90, 103, 111, 116, 118, 145, 153, 199, 212, 264, 266, 341, 436, 458, 487, 552, 575], "ζ = 11/24*": [-109, -98, 49, 76, 86, 87, 95, 98, 103, 105, 120, 123, 148, 150, 206, 209, 264, 265, 366, 399, 493, 524, 526, 553], "ζ = 1/2": [-106, -106, 64, 64, 87, 87, 100, 100, 102, 102, 122, 122, 149, 149, 208, 208, 265, 265, 382, 382, 510, 510, 540, 540]}, "(ζ, ζ, 0)": {"ζ = 0": [-16, -16, 0, 0, 0, 38, 46, 46, 111, 111, 122, 122, 127, 164, 164, 241, 261, 275, 317, 344, 344, 543, 604, 604], "ζ = 1/8*": [-52, -30, 31, 39, 49, 64, 66, 90, 107, 111, 124, 140, 142, 144, 160, 231, 260, 272, 311, 348, 413, 515, 572, 618], "ζ = 1/4*": [-69, -48, 69, 70, 84, 88, 91, 110, 112, 117, 131, 144, 162, 166, 174, 209, 258, 265, 291, 334, 435, 473, 537, 642], "ζ = 3/8*": [-53, -45, 79, 88, 88, 91, 92, 93, 137, 138, 159, 164, 183, 196, 200, 203, 249, 256, 260, 295, 318, 330, 623, 652], "ζ = 1/2": [17, 17, 80, 80, 82, 82, 86, 86, 155, 155, 159, 159, 209, 209, 210, 210, 214, 214, 255, 255, 275, 275, 652, 652]}, "(0, 0, ζ)": {"ζ = 0": [-16, -16, 0, 0, 0, 38, 46, 46, 111, 111, 122, 122, 127, 164, 164, 241, 261, 275, 317, 344, 344, 543, 604, 604], "ζ = 1/8*": [-16, -16, -3, -3, 8, 38, 46, 46, 111, 111, 122, 122, 127, 164, 164, 241, 261, 275, 317, 344, 344, 543, 604, 604], "ζ = 1/4*": [-15, -15, -6, -6, 15, 35, 46, 46, 111, 111, 122, 122, 127, 164, 164, 241, 260, 275, 317, 344, 344, 543, 604, 604], "ζ = 3/8*": [-14, -14, -9, -9, 21, 32, 46, 46, 111, 111, 122, 122, 127, 164, 164, 241, 260, 276, 317, 344, 344, 543, 604, 604], "ζ = 1/2": [-13, -13, -11, -11, 26, 29, 46, 46, 111, 111, 122, 122, 126, 164, 164, 241, 260, 276, 317, 344, 344, 543, 604, 604]}}, "density_of_states": {"bin_width_cm-1": 40, "percent_of_modes": [2, 8, 23, 13, 6, 6, 9, 3, 3, 3, 2, 2, 2, 2, 2, 3, 1], "percent_imaginary": 8.9}, "mean_frequency_cm-1": null, "zero_point_energy_meV_per_atom": null, "vibrational_entropy_J_per_K_mol_atoms": null, "isochoric_heat_capacity_J_per_K_mol_atoms": null}, "ground_state": {"method": "r²SCAN+rVV10", "program": "our DFT code", "energy_above_hull_meV_per_atom": 359, "magnetic_order": "none"}, "notes_on_the_results": {"notes": ["The imaginary modes weren't calculated again with more k-points, although too few can make one where the bands are steep.", "There are imaginary modes at 4 of the 6 wavevectors that were calculated. The lowest calculated mode is 106i cm⁻¹ at R. It has 100% of its kinetic energy on S, and moves the atoms mostly perpendicular to c. S moves furthest. So the crystal, as calculated, would distort at 0 K, unless zero-point motion prevents it. Heat can make such a structure stable, which harmonic phonons can't show.", "The sums over the modes don't count as values, since they need every mode to be real. With every imaginary mode, which is 8.9% of all, taken as a real one of the same size, the sums over the zone give a mean frequency of 209 cm⁻¹, a zero-point energy of 38.8 meV per atom, and at 298 K an entropy of 34.1 and a heat capacity of 22.2 J/(K·mol of atoms)."]}, "run_times": {"this_property": ["Our DFT code, r²SCAN+rVV10 single point (8 atoms, 576 k-points): 20 s on 4 vCPUs (AMD EPYC).", "Our DFT code, r²SCAN+rVV10 single point, 24 runs: from 13 s (8 atoms, 576 k-points) to 55 s (16 atoms, 288 k-points) on 16 vCPUs (AMD EPYC), summing to 14 min.", "phonopy, phonon spectrum and thermal properties from given force constants (8 atoms): 2 s on 4 vCPUs (AMD EPYC).", "phonopy, phonon density of states from given force constants (8 atoms): 2 s on 4 vCPUs (AMD EPYC).", "phonopy, phonon dispersion from given force constants (8 atoms): 2 s on 4 vCPUs (AMD EPYC).", "Together these used 3.6 vCPU-hours."]}}